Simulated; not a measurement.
{"what": "Modifying a surface, as before an etch: added HF, on bare tetragonal SrTiO₃(001), SrO-ended", "coverage": "3 HF molecules in the cell, which is 2.5 per nm², or 3/4 for each (1×1) cell of the unreconstructed face (a tetragonal cell, with twice the cubic one's area)", "series": "The coverage changes, through 1, 3, 6, 9, 12 and 18 in the cell.", "method": "Plane-wave PAW DFT in our DFT code, with a smooth cutoff centred on 570 eV, a Γ-centred 2×2 mesh, a dipole correction, and Gaussian smearing of 0.02 eV, extrapolated to zero. Slabs and gases were relaxed in r²SCAN+rVV10. RPBE, rev-vdW-DF2 and HSE06 are single points on the r²SCAN+rVV10 structures and lattice, and of those only rev-vdW-DF2 has dispersion. The cell keeps the untreated lattice, so a modified layer can be strained. Energies have no zero-point, thermal or spin–orbit terms, and none is a barrier. Each slab's energy had a search for lower electronic states, spin-polarised ones included (a lighter one in HSE06). Each gas is the lowest of a few shapes, in each functional's own lowest spin, which needn't be the measured ground state.", "starting_surface": "Sr₂₄Ti₁₆O₅₆, over 121.1 Å². The slab was cut from the bulk crystal, with 5 planes, of which the lowest 2 are held. Its back is bare and relaxed. This slab is the plain cut of the crystal's low-temperature form, and leaves out any reconstruction of the real face.", "search": "Basin hopping with short anneals, on the learned potentials PET-MAD-XS and PET-MAD-S (1.6), which have no spin, tried 5,617 structures, with the added atoms on the surface, in its bonds and beneath it. The lowest structures at a lower coverage (repeated at other sites) and with other added elements were also tried here, first on a learned potential. The surface's own atoms could move, but none was added or lost. A structure didn't count if a molecule had come off (but for a hydride that hydrogen bonds hold), if two like added atoms had bonded, if one lay among the held atoms, or if it stood over 6 Å above the starting top. DFT calculated 16 of them and relaxed 9, with PET-MAD-S choosing the optimiser's steps. The lowest in this cell needn't be the real surface's form, nor one that it can reach.", "known_errors": "This surface's values haven't been checked against measurements. On elemental metals, r²SCAN+rVV10 overbound 14 measured adatoms by a mean 12% of their bonds (0.41 eV), and RPBE erred by 5%. Against nine measured enthalpies of reactions among main-group gases, the bare electronic energies were off by a mean 2% (0.16 eV) in r²SCAN+rVV10, 8% in RPBE, 5% in rev-vdW-DF2 and 2% in HSE06. Against four of tungsten's fluorides, which also lack spin–orbit coupling, r²SCAN+rVV10 overbound by a mean 7% (0.9 eV). Removal energies haven't been checked against measurements, and aren't etch rates. They can jump by several eV between coverages, with how well the hole heals. Of about 1,600 whose remaining atoms another calculation also reached, a fifth were over 10% lower with the rest in its lowest known form. RPBE's removal energies can be far below the others'. In one test each on Si, TiN and HfO₂, relaxing the slabs in RPBE at its own volume raised them by 1, 5 and 19% (up to 0.65 eV), which closed under a fifth of that difference. A second search, twice as hard and from another seed, ended over 0.05 eV a cell above or below the first in 3 of 78 plain overlayers, and in 33 of 76 rebuilt layers. Those 33 differed by a median 3% of the mean reaction energy (0.04 eV), and four by over 10%. On the same structures and one k-point, VASP differed from our DFT code by a mean 0.7% in both 173 reaction energies (0.01 eV) and 100 removal energies (0.03 eV).", "lowest_structure_in_r²SCAN+rVV10": "The added atoms lie on the surface, and break none of its back bonds. Still whole: 0 of the 3 HF.", "reaction_energies_eV (negative is downhill)": [{"reaction": "HF(g) → HF(surface, split or whole)", "mean_from_the_starting_surface": {"r²SCAN+rVV10": -2.23, "RPBE": -1.84, "rev-vdW-DF2": -2.08, "HSE06": -2.07}, "methods_on_its_sign": "they agree", "mean_from_1_to_3_in_the_cell": {"r²SCAN+rVV10": -2.19, "RPBE": -1.78, "rev-vdW-DF2": -2.03, "HSE06": -2.02}}], "taking_off_an_atom": {"about": "The energy to take one atom of the surface into the gas, alone or with ligands from within 5 Å. PET-MAD-S ranked up to 12 unlike atoms that have enough within that reach, mostly with only their own and the nearest others, and DFT relaxed what the easiest of those left behind. That had no further search, so each value is an upper bound on its reaction's energy in this cell. A lone atom was taken from a modified site. Bonds and moves are net changes, since a like atom can drop into the hole. Only these products were tried.", "from_this_surface": [{"leaves_as": "SrF₂(g)", "its_unpaired_electrons_in_r²SCAN+rVV10": 0, "energy_eV": {"r²SCAN+rVV10": 4.78, "RPBE": 3.14, "rev-vdW-DF2": 4.35, "HSE06": 4.01}, "methods_on_the_sign": "they agree", "bonds_cut": {"Sr–O": 4, "Sr–F": 3}, "net_bonds_gained_by_the_rest": {"Sr–O": 1}, "its_ligands": "It had 1 of its 2 ligands, and took 1 from other atoms.", "atoms_tried": 7, "largest_move_of_the_rest_Å": 1.01}, {"leaves_as": "H₂O(g)", "its_unpaired_electrons_in_r²SCAN+rVV10": 0, "energy_eV": {"r²SCAN+rVV10": 1.85, "RPBE": 1.18, "rev-vdW-DF2": 1.71, "HSE06": 1.59}, "methods_on_the_sign": "they agree", "bonds_cut": {"Ti–O": 1, "Sr–O": 2, "O–H": 1}, "net_bonds_gained_by_the_rest": {"Ti–F": 1, "Sr–O": -1, "Sr–F": 1}, "its_ligands": "It had 1 of its 2 ligands, and took 1 from other atoms.", "atoms_tried": 8, "largest_move_of_the_rest_Å": 1.98}]}, "the_modified_layer": {"about": "All in r²SCAN+rVV10, as means over each group. For the surface's own atoms, two numbers are the values before and after the modification. Bonds are judged by distance. A back bond joins two of the starting surface's atoms, other than H and terminal groups, and counts as broken once it's 25% longer or another atom has gone into it. ICOHP (more negative for a stronger covalent bond, and not a bond energy) and the bond order ICOBI come from our DFT code's own, still provisional projection, and compare only between bonds of the same elements. Bader's charges are left out where their basins are in doubt. Löwdin's depend on the projection, and show only trends. An H on an anion can lie near enough to Sr to count as bonded to it, here and in the removals, which is only a contact.", "added_atoms": [{"atoms": "3 F, bonded to 2 Sr", "height_over_those_Å": 1.46, "Bader_charge_e": -0.85, "Löwdin_charge_e": -0.75, "F–Sr": {"length_Å": 2.433, "ICOHP_eV": -0.97, "ICOBI": 0.11}}, {"atoms": "3 H, bonded to 1 O", "height_over_those_Å": 0.68, "Bader_charge_e": 0.62, "Löwdin_charge_e": 0.36, "H–O": {"length_Å": 0.985, "ICOHP_eV": -9.57, "ICOBI": 0.71}}], "lowest_and_highest_added_atom_over_the_starting_top_Å": [0.8, 1.52], "mean_distance_to_the_nearest_like_added_atom_Å": {"F": 4.61, "H": 3.96}, "the_surface's_atoms": [{"atoms": "3 O, bonded to 1 H of the added atoms", "rise_Å": 0.13, "Bader_charge_e": [-1.39, -1.4], "change_of_Löwdin_charge_e": 0.09, "back_bonds_an_atom": {"before": 3.7, "kept": 3.7, "new": {"Sr": 0.3}}, "kept_back_bonds": {"to": "Sr, Ti", "length_Å": [2.528, 2.601], "ICOHP_eV": [-2.01, -1.24], "ICOBI": [0.324, 0.165]}}, {"atoms": "4 Sr, bonded to 1 F of the added atoms", "rise_Å": 0.16, "Bader_charge_e": [1.61, 1.64], "change_of_Löwdin_charge_e": 0.02, "back_bonds_an_atom": {"before": 6.2, "kept": 6.2, "new": {"O": 0.2}}, "kept_back_bonds": {"to": "O", "length_Å": [2.671, 2.732], "ICOHP_eV": [-0.63, -0.56], "ICOBI": [0.088, 0.073]}}, {"atoms": "1 Sr, bonded to 2 F of the added atoms", "rise_Å": 0.39, "Bader_charge_e": [1.61, 1.66], "change_of_Löwdin_charge_e": 0.03, "back_bonds_an_atom": {"before": 7.0, "kept": 7.0}, "kept_back_bonds": {"to": "O", "length_Å": [2.68, 2.866], "ICOHP_eV": [-0.64, -0.49], "ICOBI": [0.091, 0.063]}}], "broken_back_bonds_in_the_cell": 0}, "levels_eV": {"about": "The edges are the highest filled and lowest empty levels on the mesh, from the vacuum over the top face. The whole slab's are often states of its untreated back, so the upper half's take only levels with a third or more of their weight above about the starting slab's middle, and can jump by 1 eV or more as a level crosses that share. They are a thin slab's, which may be surface states, and aren't the bulk's ionisation energy or electron affinity.", "edges": {"r²SCAN+rVV10": {"before": {"whole_slab": [-4.13, -1.73], "upper_half": [-4.13, -1.73]}, "after": {"whole_slab": [-5.67, -3.31], "upper_half": [-5.67, -3.07]}}, "HSE06": {"before": {"whole_slab": [-4.77, -1.25], "upper_half": [-4.77, -1.25]}, "after": {"whole_slab": [-6.37, -2.89], "upper_half": [-6.37, -2.63]}}}, "rise_of_the_vacuum_level_over_the_held_atoms'_potential": {"r²SCAN+rVV10": 1.62, "RPBE": 1.57, "rev-vdW-DF2": 1.53, "HSE06": 1.68}}, "other_structures": {"others_that_r²SCAN+rVV10_relaxed_to_within_0.01_to_0.2_eV_a_cell": 7, "some_with_other_sites_or_bonds (which needn't be the next lowest)": [{"r²SCAN+rVV10_energy_above_this_one_eV_a_cell": 0.11, "added_atoms": "3 F bonded to 2 Sr; 3 H bonded to 1 O. Broken bonds of the surface's own: 2."}]}, "structure": {"about": "Relaxed in r²SCAN+rVV10, in Cartesian Å, and without its 40 deepest atoms.", "cell": [[11.005, 0.0, 0.0], [0.0, 11.005, 0.0], [0.0, 0.0, 27.0]], "added": ["F 9.82 6.70 11.35", "F 1.60 9.49 11.33", "F 4.41 4.22 11.32", "H 10.82 5.72 10.65", "H 5.34 5.30 10.64", "H 2.55 8.42 10.64"], "others": ["Sr 10.79 8.50 10.03", "O 0.27 5.16 9.97", "O 3.06 7.92 9.97", "O 5.81 5.82 9.95", "Sr 2.77 5.36 9.88", "O 5.55 0.04 9.81", "O 8.26 2.68 9.81", "Sr 8.31 5.62 9.79", "Sr 2.63 0.02 9.78", "O 8.14 8.47 9.78", "O 2.59 2.58 9.78", "O 10.81 0.13 9.77", "Sr 5.45 2.70 9.77", "Sr 5.55 8.33 9.68", "Sr 10.96 2.69 9.66", "Sr 8.19 0.07 9.64", "O 1.29 9.46 8.10", "O 9.80 6.97 8.10", "O 4.07 4.25 8.06", "O 4.00 9.72 7.95", "Ti 2.72 2.73 7.95", "Ti 8.22 2.79 7.94", "Ti 8.25 8.29 7.94", "O 6.76 4.05 7.93", "O 1.54 6.71 7.93", "O 9.54 4.26 7.93", "Ti 5.47 0.02 7.93", "Ti 10.96 0.02 7.92", "O 4.22 1.48 7.85", "Ti 2.73 8.22 7.85", "O 7.02 6.77 7.85", "Ti 0.02 5.52 7.84", "O 4.28 6.99 7.84", "O 1.27 4.01 7.82", "Ti 5.52 5.53 7.82", "O 6.95 1.30 7.82", "O 9.54 9.72 7.81", "O 1.46 1.23 7.80", "O 6.77 9.55 7.78", "O 9.70 1.48 7.76", "O 2.71 8.27 5.97", "Sr 10.95 8.31 5.97", "Sr 2.76 5.44 5.96", "O 10.98 5.56 5.96", "O 5.49 5.46 5.95", "Sr 5.51 2.71 5.94", "Sr 8.24 0.02 5.93", "Sr 2.76 0.04 5.93", "Sr 8.26 5.49 5.93", "Sr 11.00 2.71 5.92", "Sr 5.53 8.31 5.92", "O 8.30 8.21 5.90", "O 2.78 2.79 5.90", "O 0.04 10.94 5.90", "O 8.23 2.82 5.90", "O 5.45 11.00 5.89"]}, "run_times": ["r²SCAN+rVV10 relaxation of the starting surface in our DFT code, with other functionals' single points (96 atoms): 449 s on 16 vCPUs (AMD EPYC).", "r²SCAN+rVV10 relaxations of a gas in our DFT code, with other functionals' single points, 3 runs (2 to 3 atoms): 457 to 1,851 s each on 8 vCPUs (AMD EPYC, Intel Xeon).", "relaxations with the treatment undone, on the learned potential PET-MAD-S (1.6): 81 s on 16 vCPUs (Intel Xeon).", "HSE06 single points in our DFT code, from r²SCAN+rVV10's states (96 atoms): 1,074 s on 32 vCPUs (Intel Xeon).", "basin hopping on the learned potentials PET-MAD-XS and PET-MAD-S (1.6), 2 runs (102 atoms): 1,337 to 1,568 s each on 16 vCPUs (AMD EPYC).", "r²SCAN+rVV10 relaxations of a coverage's candidates in our DFT code, with other functionals' single points (102 atoms): 2,941 s on 16 vCPUs (Intel Xeon).", "relaxations with a learned potential, and not DFT, 4 runs (102 atoms): 1 s each on one shared H100.", "r²SCAN+rVV10 relaxations of the surfaces that products leave behind, in our DFT code, with other functionals' single points (99 atoms): 1,584 s on 16 vCPUs (Intel Xeon).", "HSE06 single points in our DFT code, from r²SCAN+rVV10's states (102 atoms): 100 s on one H100."]}